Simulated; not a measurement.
{"formula": "CsMgAs", "space_group": "P4/nmm", "property": "effective masses", "method": {"name": "r²SCAN+rVV10 without spin–orbit coupling or phonons, as the bare bands' conductivity masses, averaged over each edge's carriers at 300 K", "program": "The DFT code and BoltzTraP2 26.3.1", "known_error": "In our tests against HSE06 with spin–orbit coupling, r²SCAN's mean masses were 8% off for the electrons of 12 semiconductors and 13% off for the holes of nine, which were mostly too light."}, "notes": ["A carrier's mass is the harmonic mean over directions.", "The distance to the next band is the least at one k-point, among the states within 0.1 eV of the edge.", "Spin–orbit coupling splits a degenerate valence top, and can make the holes' density-of-states mass lighter.", "The remaining notes are on the crystal's structure and ground state.", "The gap in r²SCAN+rVV10 is typically 20 to 30% too narrow, by our tests."], "caution": "The crystal's structure or ground state is in some doubt; see the notes after the results.", "structure": {"origin_choice": 2, "cell": {"a": 4.615, "c": 8.511}, "sites": [["Cs", "2c", 0.25, 0.25, 0.3605], ["Mg", "2a", 0.75, 0.25, 0], ["As", "2c", 0.25, 0.25, 0.8309]], "relaxed_in": "r²SCAN+rVV10", "starting_structure": "a calculated one, made by putting other elements into a structure from the Materials Project or the Crystallography Open Database and relaxing it with the learned potential PET-OMat"}, "values": {"electron_mass_mₑ": 0.45, "electron_masses_by_direction_mₑ": {"in the ab plane": 0.34, "along c": 1.3}, "electron_density_of_states_mass_mₑ": 0.52, "effective_density_of_conduction_states_at_300_K_per_cm3": 9.3e+18, "conduction_bottom_at": "Γ", "distance_to_the_next_conduction_band_eV": 0.48, "hole_mass_mₑ": 0.86, "hole_masses_by_direction_mₑ": {"in the ab plane": 0.6, "along c": 5.6}, "hole_density_of_states_mass_mₑ": 2.3, "effective_density_of_valence_states_at_300_K_per_cm3": 8.7e+19, "valence_top_at": "Z", "distance_to_the_next_valence_band_eV": 0.0}, "ground_state": {"method": "r²SCAN+rVV10", "program": "dft", "energy_above_hull_meV_per_atom": 0, "magnetic_order": "none"}, "notes_on_the_results": {"notes": ["Two bands meet at the valence top, to within 5 meV.", "The remaining notes are on the crystal's structure and ground state.", "The crystal's strongest bonds, judged by their lengths, formed layers before its relaxation, and now form a three-dimensional network."]}, "run_times": {"this_property": ["r²SCAN+rVV10 single point with band energies, 3 runs (6 atoms, 75 k-points): from 7 s (bands at 1 k-point) to 12 s (bands at 139 k-points) on 4 vCPUs (Intel Xeon), summing to 28 s.", "r²SCAN+rVV10 single point with band energies, 4 runs (6 atoms, 75 k-points): from 5 s to 11 s (both of those: bands at 320 k-points) on 16 vCPUs, summing to 33 s.", "BoltzTraP2, band interpolation and Boltzmann transport (6 atoms, 5 bands, 657 irreducible k-points): 16 s on 4 vCPUs (Intel Xeon).", "Together these used 12 vCPU-minutes."]}}